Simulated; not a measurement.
{"formula": "TaAs2", "space_group": "C2/m", "property": "surface energy and work function", "of": {"face": "(0 0 1)", "termination": "As, with Ta at 1.87 Å beneath it as cut"}, "method": {"name": "r²SCAN on a slab", "program": "dft", "known_error": "In our r²SCAN tests, work functions were 0.2 eV too low on average and up to 0.7 (37 faces of 16 crystals), and five elements' mean surface energies within 21% of measurement; compounds' are untested."}, "notes": ["The surface stress is rough: in our test on one face of a metal, it went from 0.8 to 1.9 N/m with the mesh and the thickness.", "The cut breaks 18.7 As–As (2.43 to 2.87 Å) and 12.5 Ta–As (2.67 Å) bonds per nm², for the two new faces together.", "The slab is bare and stoichiometric. A learned potential (PET-OMat) chose its cut and starting positions, from which r²SCAN relaxed it. A reconstruction may have been missed, and no other thickness was tried.", "The values leave out spin–orbit coupling."], "caution": "Some of these results are doubtful; see the notes after them.", "structure": {"cell": {"a": 9.365, "b": 3.417, "c": 7.799, "beta": 119.76}, "sites": [["Ta", "4i", 0.1574, 0, 0.1962], ["As", "4i", 0.1399, 0, 0.5279], ["As", "4i", 0.4055, 0, 0.1058]], "relaxed_in": "r²SCAN", "starting_structure": "a calculated one from the Materials Project", "slab": {"atoms": 24, "thickness_A": 13.5, "surface_cell": {"a": 4.98, "b": 6.83, "gamma": 70.0}}}, "values": {"surface_energy_J_per_m2": 1.52, "work_function_eV": 5.13, "tensile_surface_stress_averaged_over_directions_N_per_m": -0.2, "outer_atoms_move_out_from_slab_middle_A": {"As": {"least": -0.28, "greatest": -0.13}}}, "ground_state": {"method": "r²SCAN", "program": "dft", "energy_above_hull_meV_per_atom": 0, "magnetic_order": "none"}, "notes_on_the_results": {"notes": ["Relaxing forms new As–As bonds of 2.57 Å in place of severed ones, and doubles the face's cell.", "It moves As atoms by up to 1.6 Å, so the values are of a face that has rearranged, and may no longer end as it was cut."]}, "run_times": {"this_property": ["The learned potential PET-OMat, first guess at the structure, which DFT may not use (6 atoms): 11 s on 4 vCPUs (AMD EPYC).", "The learned potential PET-OMat, screening and relaxations of candidate slabs, 3 runs (at most 112 atoms): from 16 s (1 face) to 3.1 min (13 faces) on 16 vCPUs (AMD EPYC), summing to 3.9 min.", "r²SCAN relaxation in a fixed cell, 3 runs (cell with vacuum): from 35 s (24 atoms, 55 k-points, 5 steps) to 58 s (18 atoms, 66 k-points, 5 steps) on 16 vCPUs (AMD EPYC), summing to 2.4 min.", "r²SCAN single point, 6 runs: from 20 s (6 atoms, 1,792 k-points) to 40 s (18 atoms, 128 k-points, cell with vacuum) on 16 vCPUs (AMD EPYC), summing to 3.2 min.", "Together these used 2.5 vCPU-hours.", "These runs were for 3 cuts of its faces together."]}}